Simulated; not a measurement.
{"formula": "AlTaO4", "space_group": "I4_1md", "property": "refractive index and optical absorption", "method": {"name": "r²SCAN by independent particles, moved to HSE06's gap, without excitons, local fields, phonons or spin–orbit coupling", "program": "dft", "known_error": "In our tests on 54 crystals with direct gaps over 1.2 eV, it missed the refractive index measured below the gap by 3% on average, while Abbe numbers were about a quarter too high, and absorption near the edge was often only half the measured."}, "notes": ["The onsets share the error of HSE06's gap. In our tests on 35 oxides of early transition metals to which it gave over 4 eV, HSE06's gap was always wider than the measured one, mostly an edge of absorption, by 1.0 eV on average.", "The remaining notes are on the crystal's structure and ground state.", "In a wide-gap oxide of Ti, V, Nb, Ta, Mo or W, the gap in r²SCAN is typically 0 to 15% below the measured edge of absorption, by our tests."], "values": {"refractive_index_at_long_wavelengths": 2.04, "electronic_permittivity": 4.15, "refractive_index_at_589_nm": 2.08, "refractive_index_at_589_nm_by_polarisation": {"across c": 2.05, "along c": 2.14}, "birefringence_at_long_wavelengths": 0.085, "birefringence_at_589_nm": 0.088, "abbe_number": 35, "onset_of_direct_absorption_at_1_per_μm_eV": 5.12, "onset_above_band_gap_eV": 0.81, "onset_of_direct_absorption_at_10_per_μm_eV": 5.63, "direct_absorption_at_589_nm_per_μm": 0, "efficiency_of_an_ideal_solar_cell_0.5_μm_thick_by_direct_absorption_percent": 0.0}, "structure": {"cell": {"a": 6.468, "c": 5.914}, "sites": [["Al", "4a", 0, 0, 0], ["Ta", "4a", 0, 0, 0.4895], ["O", "8b", 0, 0.1941, 0.7623], ["O", "8b", 0, 0.1997, 0.2486]], "relaxed_in": "r²SCAN", "starting_structure": "a calculated one from the Alexandria database"}, "ground_state": {"method": "r²SCAN", "program": "dft", "energy_above_hull_meV_per_atom": 42, "magnetic_order": "none"}, "notes_on_the_results": {"notes": ["Every transition is moved up by 1.09 eV, which makes the least direct gap 4.31 eV, as in HSE06. That is also its band gap.", "The transition across r²SCAN's least direct gap, at Γ, is forbidden or nearly so: its Kane energy 2|p|²/m is under 0.01 eV. The first transition at that point whose mean Kane energy is 1 eV or more lies 1.43 eV higher.", "Direct absorption that is under 1 per μm, but can still matter in a thick piece, begins at the least direct gap of 4.31 eV.", "The polarisations' onsets lie close together: their spread, from where one reaches 1 per μm to where all do, is 0.05 eV.", "Up to 11 eV, the mean ε₂, smoothed, has peaks of 5.6 at 6.1 eV, 6.4 at 6.7 eV and 6.2 at 7.4 eV.", "The remaining notes are on the crystal's structure and ground state.", "The crystal lies 42 meV per atom above another structure of this formula, a measured one (COD 9004254) in space group Pbcn."]}, "run_times": {"this_property": ["HSE06 single point with band energies (12 atoms, 45 k-points, bands at 1 k-point): 20 s on 16 vCPUs (AMD EPYC).", "r²SCAN single point with independent-particle optics, 2 runs (12 atoms, 5×5×5 k-mesh): 11 s (1 k-point for the optics, 28 empty bands) and 54 s (41 empty bands) on 4 vCPUs (AMD EPYC).", "Together these used 9.7 vCPU-minutes."]}}